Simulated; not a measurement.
{"formula": "Cs7Ni4F15", "space_group": "P2_1/c", "property": "refractive index and optical absorption", "method": {"name": "r²SCAN+U by independent particles, moved to HSE06's gap, without excitons, local fields, phonons or spin–orbit coupling", "program": "dft", "known_error": "We have no test on magnets, and in our tests on 54 other crystals with direct gaps over 1.2 eV, it missed the refractive index measured below the gap by 3% on average."}, "notes": ["In a magnet one shift for all transitions is crude, and those within an ion's own shell, which colour many such crystals, are missing.", "The onsets share the error of HSE06's gap. In our tests on 44 magnetic insulators of 3d metals, HSE06 missed the measured gap, mostly an edge of absorption, by 0.7 eV on average, and was usually too wide.", "The remaining notes are on the crystal's structure and ground state.", "In our tests on five chlorides and bromides, the gap in r²SCAN with a U was up to 1.5 eV too narrow. We have tested no fluoride, whose gap may be several eV too narrow.", "r²SCAN+U can choose the wrong magnetic order, or give one to a crystal that really has none."], "structure": {"cell": {"a": 7.873, "b": 10.876, "c": 11.466, "beta": 92.79}, "sites": [["Cs", "2a", 0, 0, 0], ["Cs", "4e", 0.1625, 0.1542, 0.3036], ["Cs", "4e", 0.3305, 0.0045, 0.6678], ["Cs", "4e", 0.4973, 0.1805, 0.0275], ["Ni", "4e", 0.0768, 0.6623, 0.9296], ["Ni", "4e", 0.2575, 0.6729, 0.7299], ["F", "2c", 0, 0, 0.5], ["F", "4e", 0.0216, 0.6021, 0.7614], ["F", "4e", 0.1478, 0.2357, 0.5554], ["F", "4e", 0.1676, 0.7353, 0.0834], ["F", "4e", 0.1698, 0.691, 0.337], ["F", "4e", 0.3099, 0.5928, 0.8941], ["F", "4e", 0.3308, 0.5272, 0.6439], ["F", "4e", 0.4843, 0.7485, 0.7229]], "relaxed_in": "r²SCAN+U (U = 2.4 eV on Ni)", "starting_structure": "a calculated one from the Materials Project"}, "values": {"refractive_index_at_long_wavelengths": 1.55, "electronic_permittivity": 2.39, "refractive_index_at_589_nm": 1.56, "birefringence_at_long_wavelengths": 0.005, "birefringence_at_589_nm": 0.005, "abbe_number": 75, "onset_of_direct_absorption_at_1_per_μm_eV": 6.38, "onset_above_band_gap_eV": 0.17, "onset_of_direct_absorption_at_10_per_μm_eV": 7.96, "direct_absorption_at_589_nm_per_μm": 0, "efficiency_of_an_ideal_solar_cell_0.5_μm_thick_by_direct_absorption_percent": 0.0}, "ground_state": {"method": "r²SCAN+U", "program": "dft", "energy_above_hull_meV_per_atom": 0, "magnetic_order": "antiferromagnetic"}, "notes_on_the_results": {"notes": ["Every transition is moved up by 1.12 eV, which makes the least direct gap 6.21 eV, as in HSE06. That is also its band gap.", "The transition across r²SCAN+U's least direct gap, at Γ, is forbidden or nearly so: its Kane energy 2|p|²/m is under 0.01 eV. The first transition at that point whose mean Kane energy is 1 eV or more lies 1.91 eV higher.", "Some polarisation reaches 1 per μm at 6.29 eV, and at 6.42 eV all of them do, a spread of 0.13 eV. The first polarisation lies at 19° from c and the last at 12° from a, 55° apart.", "Up to 13 eV, the mean ε₂, smoothed by 0.1 eV, has peaks of 0.29 at 6.9 eV and 1.8 at 10.9 eV."]}, "run_times": {"this_property": ["HSE06 single point with band energies (52 atoms, 6 k-points, bands at 6 k-points, spin-polarised): 3.0 min on 32 vCPUs (AMD EPYC).", "r²SCAN+U single point with independent-particle optics (52 atoms, 54 k-points, 470 bands, k·p interpolation between the k-points, spin-polarised): 9.2 min on 16 vCPUs (AMD EPYC).", "r²SCAN+U single point with independent-particle optics (52 atoms, 54 k-points, 1 k-point for the optics, 153 empty bands, spin-polarised): 13 min on 16 vCPUs (AMD EPYC).", "Together these used 7.6 vCPU-hours."]}}